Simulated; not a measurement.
{"step": "Ru(dmpd)2* + O* → Ru(CH3C(CH)CHC(CH2)CH3)(dmpd)* + OH*", "covered_by": "O*, 10 in the cell, or 5.9 a nm²", "abbreviations": {"dmpd": "2,4-dimethylpentadienyl, C7H11"}, "face": "Ru(10-15)", "about": "Part of a network of reactions for the thermal atomic layer deposition of Ru on itself. The slab was cut from the crystal at rev-vdW-DF2's lattice (a = 2.711, c = 4.276 Å), and is 7.2 Å thick, with its lowest 50% of atoms held. It has narrow (0001) terraces, between steps of both close-packed sorts. In rev-vdW-DF2's tests of this slab with Cl, CO and an adatom, a finer k-mesh than the energies' moved an energy of adsorption by up to 0.01 eV (0.6%), a wider cell (where the site was the same) by 0.01 eV (0.6%), and more held layers by 0.13 eV (7.0%), where the percentages are of those energies' mean size.", "method": "Plane-wave PAW DFT in our DFT code. rev-vdW-DF2 made the structures and vibrations, from starts that learned potentials proposed, and r²SCAN+rVV10, optB88-vdW and RPBE are single points on those structures. optB88-vdW is close kin to rev-vdW-DF2, so their agreement shows little. RPBE has no dispersion, so it binds large fragments too weakly, to the slab and to each other. A star marks what is adsorbed. Energies are electronic, with no zero-point energy unless they say so. PET-MAD ran with D3 dispersion. The slab is Ru100, with its lowest 50 atoms held, in a cell of 1.69 nm² by 25 Å, with a dipole correction. Its k-mesh is 2×2 shifted for structures and 2×2 shifted for energies, which are extrapolated from a Gaussian smearing of 0.2 eV. Each energy had a search for lower electronic states. rev-vdW-DF2's also tested for a magnet, and the other methods have spin only where it found one. In a bond or a structure the slab's atoms are marked (s) and the layer's (l), and z is from the slab's highest atom under the layer alone. Atoms count as bonded within 1.22 times the sum of their covalent radii plus 0.1 Å, and hollows of different stacking aren't told apart. Wavenumbers are with the slab held still, so by the reduced mass the stretch of a bond to one of its atoms is too low, by up to about half where that atom is much the lighter. The layer is held still too, so the stretch of a heavy atom's bond to one of its light atoms can be several times too low. The layer's copies are spectators, and whatever the equation names is added to them. Every structure has that same count, which stay whole on the slab but are arranged anew, and its energy is taken against the layer alone, as its own search arranged it, which needn't be the lowest way. What is added can squeeze the spectators into the rest of a small cell, which can cost more than on a wide face at this coverage. Only a metal atom that is added, bare or in a complex, may bond to spectators, and not if one of its ligands is their like. Any other bond to one counts as another species, and so as another step. Whether such a layer would form, or last at a process's temperature, isn't tested here. Each reactant and product is at its lowest found, in a cell of its own with the whole layer. But Ru(dmpd)2* was sought by landing the free molecule, so a lower form may lie behind a barrier. A path may pass through such a form, and the values still count from the given one.", "the_layer_alone_in_rev-vdW-DF2": {"copies_by_their_bonds": {"O to 3 Ru": 8, "O to 2 Ru": 2}}, "search": "The learned potential PET-MAD began 18 scans and 40 guesses with the bonds half made, tried tops in 64 further arrangements of the spectators, and refined the lowest. A further search put DFT's top on the clean face among the spectators. DFT tried only the lowest few paths, and a lower one may exist. Moves between sites, of the spectators too, are taken to be faster than the step.", "known_errors": ["Against 15 barriers of small molecules on Ru, Rh, Ir and NiAl, derived from measurements (three are those of functionals that match molecular beams, one of them RPBE), the mean absolute error was 0.41 eV (46% of the mean size) in rev-vdW-DF2, 0.50 (55%) in r²SCAN+rVV10, 0.35 (39%) in optB88-vdW and 0.16 (18%) in RPBE. On average rev-vdW-DF2 put the 7 from the gas 0.56 eV (77%) too low, the 5 splittings on the surface 0.29 eV (31%) too low and the 3 recombinations 0.28 eV (22%) too high. In rev-vdW-DF2, 29 differences between them of over 0.2 eV (0.87 on average) were 58% off, and 86% had the right sign. So rev-vdW-DF2 missed our pass mark (0.2 eV and 25%, with differences under 50% off and 85% right in sign). RPBE met it. Trends between faces are barely tested. No measured case had a halogen, a precursor or a large ligand, or was on Mo or a silicide.", "In all 26 whole reactions that were checked against tabulated enthalpies (of metal halides, carbonyls and RuO₄), all four methods put the way from the gaseous precursor to the film too far uphill, by a mean 1.6 to 1.9 eV a molecule (47% to 57% of the mean size). Their spread doesn't show this error, and how it's shared among the steps is unknown.", "That check is of clean faces. Among spectators only two values were checked, water's binding among O on Ru and CO's barrier to burning among O on Rh (with 0.44 of a layer, against the measured 0.5), and the mean absolute error was 0.18 eV (20% of the mean size) in rev-vdW-DF2, 0.33 (37%) in r²SCAN+rVV10, 0.18 (21%) in optB88-vdW and 0.27 (30%) in RPBE. These are too few for a pass.", "A lower arrangement may exist. A fragment that is no step's reactant has seldom had such a start.", "Of 161 random states and tops on covered faces, a search twice as long from another seed found one lower by over 0.1 eV for 29 (18%), by 1.12 eV at most, and only a higher one for 25. It found one for 1 of the 2 that had none.", "In 14 random cases with no spin in the narrower cells, VASP's r²SCAN+rVV10 gave the saddles' heights over their two ends within 0.008 eV of this program's on average (1.0% of their mean size), and 0.04 eV at worst."], "outcome": "The top is a saddle that was converged on DFT's forces, with a negative curvature along its mode. DFT relaxations from its two sides gave the structures before and after it. Those could stop at 0.05 eV/Å, so either may be a shelf and no true minimum.", "top_above_the_reactants_eV": {"covered": {"rev-vdW-DF2": 1.66, "r²SCAN+rVV10": 1.77, "optB88-vdW": 1.75, "RPBE": 1.61, "range": "0.16 eV, 9% of their mean size (0.11 eV without RPBE)"}, "clean": {"rev-vdW-DF2": 1.66, "r²SCAN+rVV10": 1.71, "optB88-vdW": 1.67, "RPBE": 1.6}}, "rise_of_the_top_from_the_clean_face_eV": {"rev-vdW-DF2": 2.79, "r²SCAN+rVV10": 2.98, "optB88-vdW": 2.64, "RPBE": 3.36, "range": "0.72 eV, 24% of their mean size (0.34 eV without RPBE)", "signs": "agree"}, "rates": {"about": "By transition-state theory, at kT/h over the highest in free energy of the top and the two sides, with no tunnelling, diffusion or count of equivalent paths. Where two fragments meet, a constant is per site, and is to be multiplied by both coverages. The adsorbate's atoms vibrate harmonically on a rigid slab, with imaginary modes and those under 50 cm⁻¹ raised to that, which understates the entropy of what is loosely bound. They leave out the layer's own vibrations and the entropy of its arrangements. The products apart have no energy here, so no rise to them is counted.", "°C": [200, 300, 400], "forward": {"rev-vdW-DF2_zero_point_change_to_the_top_eV": -0.14, "rev-vdW-DF2_prefactor_over_the_top_at_300_°C_per_s": "6.4e+12", "log10_rate_constant_per_s": {"rev-vdW-DF2": [-3.4, -0.5, 1.5], "r²SCAN+rVV10": [-4.5, -1.4, 0.7], "optB88-vdW": [-4.4, -1.3, 0.8], "RPBE": [-2.8, -0.1, 1.9], "range": [1.7, 1.3, 1.2], "range_without_RPBE": [1.1, 0.9, 0.8]}}}, "in_rev-vdW-DF2": {"apart": {"Ru(dmpd)2*": "Ru to 5 Ru; H to 1 Ru; C to 1 Ru (×5); C to 2 Ru", "O*": "O to 3 Ru"}, "along_the_path": {"before": {"eV_against_the_top_on_the_structures_mesh": -0.91, "parting_C2–H3_Å": 1.12, "forming_H3–O38_Å": 2.42, "bonded": "Ru to 5 Ru; C to 1 Ru (×5); C to 2 Ru; O to 3 Ru"}, "top": {"eV_against_the_top_on_the_structures_mesh": 0.0, "parting_C2–H3_Å": 1.39, "forming_H3–O38_Å": 1.3, "bonded": "Ru to 5 Ru; C to 1 Ru (×6); H to 1 Ru; C to 2 Ru; O to 3 Ru"}, "after": {"eV_against_the_top_on_the_structures_mesh": -0.95, "parting_C2–H3_Å": 2.89, "forming_H3–O38_Å": 0.98, "bonded": "Ru to 5 Ru; C to 2 Ru (×3); C to 1 Ru (×4); O to 3 Ru"}}, "at_the_top": {"bonds_to_the_slab_Å": {"Ru1–Ru(s)": [2.68, 2.7, 2.71, 2.81, 2.85], "C2–Ru(s)": [2.26], "H3–Ru(s)": [1.91], "C10–Ru(s)": [2.19], "C12–Ru(s)": [2.39], "C13–Ru(s)": [2.15], "C20–Ru(s)": [2.36], "C30–Ru(s)": [2.21], "C31–Ru(s)": [2.22, 2.47], "O38–Ru(s)": [2.07, 2.11, 2.12]}, "own_bonds_Å": {"Ru1–C2": 2.24, "C2–H3": 1.39, "Ru1–C5": 2.2, "C2–C5": 1.45, "C5–C6": 1.51, "Ru1–C10": 2.47, "C5–C10": 1.49, "C10–C12": 1.47, "C12–C13": 1.42, "C12–C16": 1.51, "Ru1–C20": 2.32, "Ru1–C23": 2.17, "C20–C23": 1.44, "C23–C24": 1.5, "Ru1–C28": 2.22, "C23–C28": 1.44, "C28–C30": 1.49, "C30–C31": 1.5, "C30–C34": 1.53}, "bader_charge_e": -0.99, "bader_charges_e": {"Ru1": 0.42, "C2": -0.42, "C5": -0.07, "C6": 0.03, "C10": -0.15, "C12": -0.09, "C13": -0.13, "C16": 0.02, "C20": -0.21, "C23": -0.07, "C24": 0.04, "C28": -0.1, "C30": -0.09, "C31": -0.26, "C34": 0.01, "O38": -0.89}, "work_function_eV": {"the_layer_alone": 5.87, "with_it": 4.65}, "wavenumbers_cm-1": "1377i 68 92 100 112 118 122 135 140 167 184 197 200 217 224 230 250 261 279 283 286 300 310 320 322 339 355 373 376 400 408 419 449 458 470 502 516 541 569 574 587 604 664 753 756 771 777 823 857 885 904 924 945 946 948 956 973 985 987 994 1007 1015 1024 1042 1064 1067 1127 1133 1191 1202 1235 1252 1272 1302 1333 1335 1343 1349 1358 1361 1366 1368 1377 1405 1411 1414 1419 1423 1424 1438 1447 1448 1450 2837 2847 2900 2900 2914 2919 2920 2922 2930 2960 2980 2982 2988 2989 2995 3021 3031 3037 3043 3055 3113", "to_the_nearest_spectators_Å": ["H33–O(l) 2.16", "H32–O(l) 2.23", "H15–O(l) 2.31"], "structure_Å": "Ru1 0.00 0.00 0.77; C2 -0.26 -2.20 1.13; H3 0.10 -3.53 1.03; H4 -1.19 -2.41 1.68; C5 0.68 -1.63 2.08; C6 0.46 -2.05 3.52; H7 0.97 -1.40 4.24; H8 0.91 -3.06 3.62; H9 -0.60 -2.15 3.78; C10 2.00 -0.98 1.85; H11 2.08 -0.11 2.52; C12 3.28 -1.72 1.93; C13 3.28 -3.13 1.75; H14 4.05 -3.71 2.26; H15 2.33 -3.65 1.61; C16 4.40 -1.04 2.69; H17 4.49 0.02 2.43; H18 5.36 -1.54 2.50; H19 4.19 -1.12 3.77; C20 0.22 2.01 1.91; H21 -0.29 2.87 1.45; H22 1.10 2.29 2.50; C23 -0.64 1.05 2.56; C24 -0.44 0.80 4.03; H25 -0.85 1.68 4.55; H26 0.62 0.74 4.31; H27 -0.98 -0.08 4.39; C28 -1.83 0.59 1.89; H29 -2.22 -0.34 2.32; C30 -2.94 1.46 1.40; C31 -4.27 0.84 1.68; H32 -4.20 -0.19 2.08; H33 -4.91 1.39 2.38; C34 -2.90 2.93 1.83; H35 -2.08 3.51 1.38; H36 -2.81 3.01 2.93; H37 -3.85 3.44 1.56; O38 -0.08 -4.79 0.73; Ru(s) -0.55 1.14 -1.62; Ru(s) 0.78 -1.27 -1.61; Ru(s) -1.79 -1.11 -0.89; Ru(s) 1.38 2.14 -0.14; Ru(s) 2.69 -0.32 -0.12; Ru(s) -0.52 -3.38 -0.78; Ru(s) 4.09 -2.54 -0.16; Ru(s) -3.11 1.28 -0.80; Ru(s) -5.57 1.39 -0.03; Ru(s) -4.40 -0.93 -0.04; Ru(s) 0.75 -5.93 -0.79; Ru(s) -1.84 -5.73 0.02; O(l) -6.38 2.53 1.26; O(l) -4.09 -2.25 1.25; O(l) 2.44 -5.07 -0.22"}}, "notes": ["Ru(dmpd)2* is bound differently on the clean face (Ru to 5 Ru; C to 1 Ru (×6); H to 1 Ru (×2); C to 2 Ru), so the two faces' values are of unlike states.", "Some of the clean face's values are from a cell of another width."], "doubts": ["Some of these results are doubtful; see the notes after them."], "notes_on_the_results": {"doubts": ["In rev-vdW-DF2 1 of 4 starts of Ru(dmpd)2* on the clean face didn't stay as they were. The lowest of those became Ru(CH3C(CH)CHC(CH2)CH3)(dmpd)* + H*, 0.27 eV below the given state, which may be short-lived."]}, "run_times": ["a search for a fragment's layers with the learned potential PET-MAD (140 atoms): 4,876 s on 16 vCPUs (AMD EPYC).", "anneals by molecular dynamics, and relaxations with a learned potential, and not DFT (110 atoms): 48 s on one shared H100.", "relaxations with a learned potential, and not DFT (110 atoms): 1 s on one shared H100.", "rev-vdW-DF2 relaxation of a slab in our DFT code, 5 runs (110 atoms): 116 to 188 s each on 16 vCPUs (AMD EPYC).", "rev-vdW-DF2 single point on a slab in our DFT code, with a search for lower electronic states, 4 runs (110 to 148 atoms): 81 to 1,042 s each on 16 vCPUs (AMD EPYC).", "a search for a fragment's poses with the learned potential PET-MAD (137 atoms): 2,494 s on 16 vCPUs (Intel Xeon).", "a search for a step's saddles with the learned potential PET-MAD, 3 runs (138 to 148 atoms): 670 to 3,613 s each on 16 vCPUs (AMD EPYC, Intel Xeon).", "a search for a fragment's poses among spectators with the learned potential PET-MAD (147 atoms): 1,916 s on 16 vCPUs (AMD EPYC).", "rev-vdW-DF2 search for a saddle and its ends in our DFT code, with the learned potential PET-MAD choosing the steps, 3 runs (148 atoms): 1,573 to 2,173 s each on 16 vCPUs (Intel Xeon).", "r²SCAN+rVV10 single point on a slab in our DFT code, with a search for lower electronic states, 2 runs (110 to 148 atoms): 335 to 381 s each on 16 vCPUs (AMD EPYC).", "optB88-vdW single point on a slab in our DFT code, with a search for lower electronic states, 2 runs (110 to 148 atoms): 86 to 96 s each on 16 vCPUs (AMD EPYC).", "RPBE single point on a slab in our DFT code, with a search for lower electronic states, 2 runs (110 to 148 atoms): 61 to 88 s each on 16 vCPUs (AMD EPYC, Intel Xeon).", "rev-vdW-DF2 force constants of an adsorbate by finite differences in our DFT code, 7 runs (148 atoms): 1,244 to 2,773 s each on 16 vCPUs (AMD EPYC, Intel Xeon)."]}